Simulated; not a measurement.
{"formula": "PdZr2S4", "space_group": "Fd-3m", "property": "orbital make-up of the electronic states", "method": {"name": "r²SCAN, with Löwdin's projections of the states", "program": "our DFT code", "known_error": "In our tests on 61 crystals, our DFT code and VASP agreed within 0.05 eV on a centre and 1 point on a share nine times in ten, but another choice of orbitals often changes a share by 10 to 60% of itself, and typically moves a centre by 0.1 eV, or by 0.3 for an early metal's d and 0.7 for a metal's p."}, "notes": ["Our DFT code projects the states on free atoms' orbitals, made orthogonal by Löwdin's method, and our own script averages over energy, so counts and shares are approximate.", "A shell's centre is the mean energy of the middle 80% of its filled states, over all its element's atoms, and its marks are the means around their 10% and 90% points. Its count includes its share of the bonds, so a formally empty shell has one too.", "Energies are from the Fermi level, and states are counted down to −12 eV, or −17 for Zr 4d and S 3p. A shell may have gaps between its marks, so its centre is a mean and needn't be a level. Weight in a distant band can pull a mark far out, and the centre too.", "Densities of states are of both spins, and are converged to about 5%, except beside narrow peaks and in dips. Those at the Fermi level are averaged over about 0.1 eV, so beside a steep edge they take in its tail.", "The rest of the states lies in shells that aren't named, such as most elements' outer s, or in no orbital, as between the atoms. Most metals' empty p shells aren't projected on, so their neighbours' counts and shares take in part of that weight."], "caution": "The crystal's structure or ground state is in some doubt; see the notes after the results.", "structure": {"origin_choice": 2, "cell": {"a": 10.544}, "sites": [["Pd", "8a", 0.125, 0.125, 0.125], ["Zr", "16d", 0.5, 0.5, 0.5], ["S", "32e", 0.2552, 0.2552, 0.2552]], "relaxed_in": "r²SCAN", "starting_structure": "a calculated one from the Alexandria database"}, "values": {"filled_shells": {"Pd 4d": {"electrons_per_atom": 9.2, "centre_eV": -1.99, "lower_mark_eV": -4.8, "upper_mark_eV": -0.6}, "Zr 4d": {"electrons_per_atom": 2.7, "centre_eV": null, "lower_mark_eV": null, "upper_mark_eV": -0.9}, "S 3p": {"electrons_per_atom": 4.6, "centre_eV": -4.08, "lower_mark_eV": -5.5, "upper_mark_eV": -1.8}}, "states_at_the_fermi_level_per_eV_per_atom": 0.13, "mean_states_per_eV_per_atom_in_ranges_from_the_fermi_level": {"−1.5 to 0 eV": 0.73, "−0.3 to 0 eV": 0.26, "0 to 0.3 eV": 0.13, "0 to 1.5 eV": 0.4}, "shares_at_the_fermi_level_percent": {"Zr 4d": 39, "Pd 4d": 31, "S 3p": 25, "the rest": 5}, "states_at_the_fermi_level_per_eV_per_atom_of_its_element": {"Pd 4d": 0.28, "Zr 4d": 0.18, "S 3p": 0.058}}, "ground_state": {"method": "r²SCAN", "program": "our DFT code", "energy_above_hull_meV_per_atom": 49, "magnetic_order": "none"}, "notes_on_the_results": {"notes": ["Part of Zr 4d lies far down, among the s bands, which pull its lower mark down to −10.4 eV, and can pull its centre too, which comes out at −4.01 eV, so neither is given as a value.", "Within 1.5 eV of the Fermi level the density of states, per eV and atom and averaged over about 0.1 eV, is highest (1.71) at the lower end of that range. Within 1.5 eV of the Fermi level it is lowest (0.10) at +0.05 eV.", "The remaining notes are on the crystal's structure and ground state.", "Another structure of this formula, one built by analogy with a form of NiZr₂S₄, in space group Cm, lies 33 meV per atom below the crystal.", "The ground state's bands, in r²SCAN, touch or overlap only slightly, and that functional can close a real gap."]}, "run_times": {"this_property": ["Our DFT code, r²SCAN single point with density of states (14 atoms, 6×6×6 k-mesh, 11×11×11 k-mesh for the density of states): 11 s on 16 vCPUs (AMD EPYC)."]}}